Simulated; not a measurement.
{"formula": "Ni4Ge3Si", "space_group": "P2_1/m", "property": "vacancy", "of": {"defect": "Si vacancy", "charge": 0}, "method": {"name": "r²SCAN supercell, relaxed in a fixed cell", "program": "dft", "known_error": "In 25 pure metals the vacancy's energy was 0.3 eV from the measured one on average and up to 1.1 eV off; no alloy or metallic compound was checked, and of magnetic compounds only two oxides, whose O vacancies were 0.3 and 0.9 eV too high."}, "notes": ["It is in a supercell of 96 atoms that repeats every 10.6 Å.", "In the compound the chemical potential of Si is at most its element's, and wherever it is lower, the vacancy costs less by as much."], "structure": {"cell": {"a": 5.28, "b": 3.406, "c": 11.514, "beta": 90.03}, "sites": [["Ni", "2e", 0.001, 0.25, 0.0984], ["Ni", "2e", 0.482, 0.25, 0.1567], ["Ni", "2e", 0.502, 0.25, 0.6577], ["Ni", "2e", 0.9933, 0.25, 0.5986], ["Ge", "2e", 0.3103, 0.25, 0.4579], ["Ge", "2e", 0.3122, 0.25, 0.9554], ["Ge", "2e", 0.8114, 0.25, 0.2903], ["Si", "2e", 0.8144, 0.25, 0.7921]], "relaxed_in": "r²SCAN", "starting_structure": "an ordered model of a disordered alloy, made by putting other elements into a structure from the Materials Project or the Crystallography Open Database and relaxing it with the learned potential PET-OMat"}, "values": {"formation_energy_with_its_atom_put_in_its_element_eV": 1.91, "the_same_with_no_atom_moved_eV": 2.24, "element_as": "Si (space group Fd-3m)", "change_of_net_moment_muB": 0.0}, "ground_state": {"method": "r²SCAN", "program": "dft", "energy_above_hull_meV_per_atom": 21, "magnetic_order": "none"}, "notes_on_the_results": {"notes": ["Relaxing moves the nearest atoms: 6 Ni by 0.02 to 0.14 Å outwards.", "A learned potential (PET-OMat) gave DFT its first guess. It also pushed the atoms around this vacancy to look for other minima, and the lowest that it reached in that way led DFT to a higher form. Also relaxed: the same site from a pushed guess, 0.60 eV higher (its largest move is Ni's 2.04 Å and its shortest new contact is Ni–Ni at 2.54 Å). That comparison is only on the relaxation's coarser k-points."]}, "run_times": {"this_property": ["The learned potential PET-OMat, relaxations of a supercell with a vacancy (95 atoms, 1 defect position): 36 s on 16 vCPUs (Intel Xeon).", "r²SCAN relaxation in a fixed cell, 3 runs (3×3×3 k-mesh): from 3.7 min (96 atoms, 4 steps) to 4.0 min (95 atoms, 5 steps) on 16 vCPUs (AMD EPYC), summing to 12 min.", "r²SCAN single point, 7 runs: from 29 s (16 atoms, 720 k-points) to 8.7 min (95 atoms, 3×3×3 k-mesh, spin-polarised) on 16 vCPUs (AMD EPYC), summing to 37 min.", "r²SCAN single point (16 atoms, 162 k-points): 22 s on 4 vCPUs (AMD EPYC).", "Together these used 13 vCPU-hours.", "Its runs, timed or not, include those on the perfect crystal, but not any shared ones behind its element's energy."]}}